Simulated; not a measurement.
{"formula": "Cs2BeCrSe4", "space_group": "Fddd", "property": "effective masses", "method": {"name": "r²SCAN+rVV10 without spin–orbit coupling or phonons, as the bare bands' conductivity masses, averaged over each edge's carriers at 300 K", "program": "The DFT code and BoltzTraP2 26.3.1", "known_error": "We have no test on magnets or on bands as narrow as its holes', whose masses depend strongly on the functional, and whose real carriers often hop as small polarons."}, "notes": ["A carrier's mass is the harmonic mean over directions.", "The distance to the next band is the least at one k-point, among the states within 0.1 eV of the edge.", "A density-of-states mass is that of one band with both spins which would hold as many carriers.", "The moments are held in their order, which a real crystal may have lost at 300 K. Another order, even of nearly the same energy, can halve or double a heavy mass.", "Coordinates of k are in the reciprocal axes of the conventional cell.", "The remaining notes are on the crystal's structure and ground state.", "Without a U, the gap in r²SCAN+rVV10 of a compound with moments on an open d shell can be several times too narrow.", "r²SCAN+rVV10 can choose the wrong magnetic order, or give one to a crystal that really has none."], "caution": "Some of these results are doubtful; see the notes after them.", "values": {"electron_mass_mₑ": 2.8, "electron_masses_by_direction_mₑ": {"along a": 1.2, "along b": 6.0, "along c": 12}, "electron_density_of_states_mass_mₑ": 4.0, "effective_density_of_conduction_states_at_300_K_per_cm3": 2e+20, "conduction_bottom_at": "near k = (0.42, 0, 0.52)", "distance_to_the_next_conduction_band_of_its_spin_eV": 0.0, "distance_to_the_conduction_bottom_of_the_other_spin_eV": 1.09, "hole_mass_mₑ": 3.3, "hole_masses_by_direction_mₑ": {"along a": 1.7, "along c": 4.3, "along b": 13}, "hole_density_of_states_mass_mₑ": 3.0, "effective_density_of_valence_states_at_300_K_per_cm3": 1.3e+20, "valence_top_at": "near k = (0.49, 0.03, 0.07)", "distance_to_the_next_valence_band_of_its_spin_eV": 0.02, "distance_to_the_valence_top_of_the_other_spin_eV": 0.59}, "structure": {"origin_choice": 2, "cell": {"a": 5.75, "b": 13.884, "c": 25.064}, "sites": [["Cs", "16g", 0.125, 0.125, 0.447], ["Be", "8a", 0.125, 0.125, 0.125], ["Cr", "8b", 0.125, 0.125, 0.625], ["Se", "32h", 0.1193, 0.2862, 0.324]], "relaxed_in": "r²SCAN+rVV10", "starting_structure": "a calculated one from the Alexandria database"}, "ground_state": {"method": "r²SCAN+rVV10", "program": "dft", "energy_above_hull_meV_per_atom": 36, "magnetic_order": "ferromagnetic", "kind_of_order_is_decided_in_this_method": false}, "notes_on_the_results": {"notes": ["The gap of these bands, 0.66 eV, is well under HSE06's, 1.49, but HSE06 can overstate the gaps of such compounds, so either may be the nearer.", "The remaining notes are on the crystal's structure and ground state.", "The magnetic order is undecided, since the lowest states are too close to rank with confidence."]}, "run_times": {"this_property": ["r²SCAN+rVV10 single point with band energies, 6 runs (16 atoms, 120 k-points, spin-polarised): from 33 s (bands at 2 k-points) to 2.5 min (bands at 320 k-points) on 16 vCPUs (Intel Xeon), summing to 9.2 min.", "BoltzTraP2, band interpolation and Boltzmann transport (16 atoms, 9 bands, 395 irreducible k-points): 3 s on 4 vCPUs (AMD EPYC).", "Together these used 2.4 vCPU-hours."]}}